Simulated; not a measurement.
{"formula": "Cs2OsCl2F4", "space_group": "Fmmm", "property": "Mössbauer parameters", "of": {"nucleus": "189Os"}, "method": {"name": "r²SCAN+rVV10", "program": "dft", "known_error": "These runs use the DFT code's usual PAW data, as the ground state did."}, "notes": ["The parameters are for atoms at rest. Velocities are for the γ ray of 36.2 keV. The coupling is eQVzz, for the ground level's tabulated quadrupole moment Q of +860 mb (Stone, IAEA, INDC(NDS)-0833, 2021).", "The hyperfine field rests on the calculated magnetic order, leaves out its orbital and dipolar parts, which can be as large, and isn't given as a value. It has hardly been tested at this nucleus, and may be several times off.", "The isomer shift is against a source of ¹⁸⁹Ir, from the density at the nucleus by a straight line that is fitted to the measured shifts of 5 sites. So few sites, none of them in an alloy, make the known error itself unsure, and three of them are complex ions, which we calculated in salts of our own choice. We haven't compared this nucleus's calculated couplings with measured ones.", "Spin–orbit coupling is left out, which can move the gradients at and beside Os. In our tests it moved some heavy elements' by next to nothing, and Bi's in Bi₂Se₃ by over half.", "The gradients are those of the magnetic state, whose order, uneven filling of the orbitals or slight distortion can give a site a gradient or an asymmetry that the structure's symmetry forbids.", "The gradient at Os depends on how its open d shell is filled, which spin–orbit coupling, left out here, can change. In our tests on four salts of Fe with nearly degenerate d orbitals, the splittings were mostly 1.6 to 3 times too large.", "The remaining notes are on the crystal's structure and ground state.", "Without a U, the gap in r²SCAN+rVV10 of a compound with moments on an open d shell can be several times too narrow.", "The magnetic orders were compared without spin–orbit coupling, which is strong on Os, and can change which is lowest.", "r²SCAN+rVV10 can choose the wrong magnetic order, or give one to a crystal that really has none."], "caution": "The crystal's structure or ground state is in some doubt; see the notes after the results.", "values": {"sites": {"Os": {"isomer_shift_mm_per_s": 1.13, "quadrupole_coupling_mm_per_s": 23.17, "Vzz_1e21_V_per_m2": 32.5, "asymmetry": 0.0, "Vzz_axis": "along b (towards a neighbouring F)", "contact_hyperfine_field_T": null}}}, "structure": {"cell": {"a": 8.265, "b": 9.498, "c": 10.163}, "sites": [["Cs", "8f", 0.25, 0.25, 0.25], ["Os", "4a", 0, 0, 0], ["Cl", "8g", 0.2833, 0, 0], ["F", "8h", 0, 0.2015, 0], ["F", "8i", 0, 0, 0.1949]], "relaxed_in": "r²SCAN+rVV10", "starting_structure": "a calculated one from the Alexandria database"}, "ground_state": {"method": "r²SCAN+rVV10", "program": "dft", "energy_above_hull_meV_per_atom": 9, "magnetic_order": "antiferromagnetic"}, "notes_on_the_results": {"notes": ["At Os the calculation gives a contact hyperfine field of size 87.0 T.", "By Löwdin's projections in the DFT code, Os's d orbitals hold 5.93 electrons, and dxy + dx²−y² − (dxz + dyz)/2 − dz² is +0.80, with z along the axis of Vzz. These counts move charge from anions to cations, so they compare only between sites with like neighbours, and to about 0.03 electron. A positive imbalance makes Vzz more positive, but uneven p orbitals, which aren't counted, often outweigh it.", "The remaining notes are on the crystal's structure and ground state.", "The crystal's relaxation began in space group I4/mmm with 9 atoms in the primitive cell, and didn't keep that symmetry.", "By the formula's charges, its Os has four 5d electrons, and in an octahedron spin–orbit coupling usually leaves such an ion with no moment (J = 0). So the real crystal may well have no moments on Os, and no order of them. In our tests K₂OsBr₆ and Ba₂YIrO₆ kept their moments even with the coupling, though both are really non-magnetic (Warzanowski et al., doi:10.1103/PhysRevB.108.125120, 2023; and Hammerath et al., arXiv:1707.06027, 2017)."]}, "run_times": {"this_property": ["r²SCAN+rVV10 single point with electric field gradients (18 atoms, 108 k-points, spin-polarised): 2.1 min on 4 vCPUs (Intel Xeon).", "r²SCAN+rVV10 single point (18 atoms, 108 k-points, spin-polarised): 30 s on 16 vCPUs (Intel Xeon).", "Together these used 16 vCPU-minutes."]}}